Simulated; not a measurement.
{"formula": "Ni7PdSi8", "space_group": "P-1", "property": "vacancy", "of": {"defect": "Pd vacancy", "charge": 0}, "method": {"name": "r²SCAN supercell, relaxed in a fixed cell", "program": "dft", "known_error": "In 25 pure metals the vacancy's energy was 0.3 eV from the measured one on average and up to 1.1 eV off; no alloy or metallic compound was checked, and of magnetic compounds only two oxides, whose O vacancies were 0.3 and 0.9 eV too high."}, "notes": ["It is in a supercell of 64 atoms that repeats every 8.8 Å.", "In the compound the chemical potential of Pd is at most its element's, and wherever it is lower, the vacancy costs less by as much."], "structure": {"cell": {"a": 7.653, "b": 7.67, "c": 8.481, "alpha": 114.39, "beta": 114.27, "gamma": 94.95}, "sites": [["Ni", "2i", 0.029, 0.3393, 0.3773], ["Ni", "2i", 0.1616, 0.9668, 0.6213], ["Ni", "2i", 0.2247, 0.9147, 0.1267], ["Ni", "2i", 0.2777, 0.5907, 0.8701], ["Ni", "2i", 0.3405, 0.5273, 0.3751], ["Ni", "2i", 0.4137, 0.2195, 0.1277], ["Ni", "2i", 0.4686, 0.1564, 0.6196], ["Pd", "2i", 0.0921, 0.2783, 0.8748], ["Si", "2i", 0.064, 0.6349, 0.382], ["Si", "2i", 0.1118, 0.1894, 0.1309], ["Si", "2i", 0.1414, 0.0673, 0.3821], ["Si", "2i", 0.2111, 0.622, 0.1345], ["Si", "2i", 0.3063, 0.8897, 0.8744], ["Si", "2i", 0.3629, 0.4448, 0.6257], ["Si", "2i", 0.4016, 0.3053, 0.8747], ["Si", "2i", 0.4418, 0.8598, 0.6236]], "relaxed_in": "r²SCAN", "starting_structure": "an ordered model of a disordered alloy, made by putting other elements into a structure from the Materials Project or the Crystallography Open Database and relaxing it with the learned potential PET-OMat"}, "values": {"formation_energy_with_its_atom_put_in_its_element_eV": 1.98, "the_same_with_no_atom_moved_eV": 2.59, "element_as": "fcc Pd (space group Fm-3m, ferromagnetic in r²SCAN, unlike the real metal; the moments lower it by about 10 meV per atom)", "change_of_net_moment_muB": 0.0}, "ground_state": {"method": "r²SCAN", "program": "dft", "energy_above_hull_meV_per_atom": 21, "magnetic_order": "none"}, "notes_on_the_results": {"notes": ["Relaxing moves the nearest atoms: 6 Si by 0.10 to 0.26 Å inwards; 4 Ni by 0.01 Å inwards on average.", "A learned potential (PET-OMat) gave DFT its first guess, and found no other low minimum by pushing the atoms around this vacancy."]}, "run_times": {"this_property": ["The learned potential PET-OMat, relaxations of a supercell with a vacancy (63 atoms, 1 defect position): 33 s on 16 vCPUs (AMD EPYC).", "r²SCAN relaxation in a fixed cell, 2 runs (3×3×3 k-mesh): 81 s (63 atoms, 4 steps) and 82 s (64 atoms, 5 steps) on 16 vCPUs (AMD EPYC).", "r²SCAN single point, 6 runs: from 14 s (32 atoms, 54 k-points) to 5.5 min (63 atoms, 200 k-points) on 16 vCPUs (AMD EPYC), summing to 14 min.", "Together these used 4.6 vCPU-hours.", "Its runs, timed or not, include those on the perfect crystal, but not any shared ones behind its element's energy."]}}